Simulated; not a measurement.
{"formula": "Ti(SeO3)2", "space_group": "R3", "property": "effective masses", "method": {"name": "r²SCAN+rVV10 without spin–orbit coupling or phonons, as the bare bands' conductivity masses, averaged over each edge's carriers at 300 K", "program": "The DFT code and BoltzTraP2 26.3.1"}, "notes": ["A carrier's mass is the harmonic mean over directions.", "The distance to the next band is the least at one k-point, among the states within 0.1 eV of the edge.", "Coordinates of k are in the reciprocal axes of the conventional cell.", "The remaining notes are on the crystal's structure and ground state.", "The gap in r²SCAN+rVV10 is typically 20 to 30% too narrow, by our tests."], "caution": "Some of these results are doubtful; see the notes after them.", "structure": {"cell": {"a": 4.898, "c": 18.217}, "sites": [["Ti", "3a", 0, 0, 0], ["Se", "3a", 0, 0, 0.2298], ["Se", "3a", 0, 0, 0.4374], ["O", "9b", -0.0028, 0.6295, 0.6025], ["O", "9b", -0.0026, 0.3684, 0.7314]], "relaxed_in": "r²SCAN+rVV10", "starting_structure": "a calculated one from the Alexandria database"}, "values": {"electron_mass_mₑ": 5.0, "electron_masses_by_direction_mₑ": {"in the ab plane": 5.3, "along c": 4.6}, "electron_density_of_states_mass_mₑ": 12, "effective_density_of_conduction_states_at_300_K_per_cm3": 1e+21, "conduction_bottom_at": "zone-boundary point k = (0.5, 0, 0.5)", "distance_to_the_next_conduction_band_eV": 0.1, "hole_mass_mₑ": 1.4, "hole_masses_by_direction_mₑ": {"in the ab plane": 1.6, "along c": 1.1}, "hole_density_of_states_mass_mₑ": 1.4, "effective_density_of_valence_states_at_300_K_per_cm3": 4e+19, "valence_top_at": "zone-boundary point k = (0, 0, 1.5)", "distance_to_the_next_valence_band_eV": 0.87}, "ground_state": {"method": "r²SCAN+rVV10", "program": "dft", "energy_above_hull_meV_per_atom": 64, "magnetic_order": "none"}, "notes_on_the_results": {"notes": ["The remaining notes are on the crystal's structure and ground state.", "The crystal lies 64 meV per atom above another structure of this formula, a measured one (COD 1530271) in space group P2_1/c."], "on_the_method": {"known_error": "We have no test on bands as narrow as its electrons', whose masses depend strongly on the functional, and whose real carriers often hop as small polarons, while in our tests the holes' masses of nine semiconductors were 13% off HSE06's."}}, "run_times": {"this_property": ["r²SCAN+rVV10 single point with band energies, 3 runs (9 atoms, 81 k-points): from 7 s (bands at 1 k-point) to 13 s (bands at 75 k-points) on 4 vCPUs (AMD EPYC), summing to 33 s.", "r²SCAN+rVV10 single point with band energies, 3 runs (9 atoms, 81 k-points): from 11 s (bands at 320 k-points) to 12 s (bands at 304 k-points) on 16 vCPUs (AMD EPYC), summing to 34 s.", "BoltzTraP2, band interpolation and Boltzmann transport (9 atoms, 4 bands, 425 irreducible k-points): 9 s on 4 vCPUs (AMD EPYC).", "Together these used 12 vCPU-minutes."]}}